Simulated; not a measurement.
{"material": "amorphous Ge₃₂Sb₁₆Se₃₁Te₂₁", "nominal_atomic_percent": {"Ge": 32.0, "Sb": 16.0, "Se": 31.0, "Te": 21.0}, "how_its_cells_were_made": "A learned potential (a NEP) cooled 6 melts of about 100 atoms (starting temperature 1200 K) at 0.7 K/ps, under 0.3 GPa, and another, PET-MAD, annealed them. VASP, in r²SCAN+rVV10 without spin, then relaxed each glass's atoms and volume at 0 K. The melts were cooled under a load, which was chosen to bring six trial glasses near their measured densities. So fast a quench leaves more disorder than a real glass has, and the composition may really crystallise or unmix.", "cell": "Number 4 of 6. One cell's values scatter about the glass's.", "atoms_in_the_cell": {"Ge": 32, "Sb": 16, "Se": 31, "Te": 21}, "structure": {"method": "A learned potential's quench, last relaxed in r²SCAN+rVV10 by our DFT code.", "cubic_cell_side_angstrom": 14.38, "positions_angstrom": {"Ge": [[10.01, 9.23, 3.32], [4.54, 3.53, 0.66], [1.0, 4.59, 11.57], [3.08, 0.53, 11.58], [9.16, 6.14, 14.07], [6.02, 11.72, 5.92], [4.46, 10.69, 14.12], [8.32, 10.84, 5.6], [14.25, 3.01, 1.04], [12.88, 6.88, 0.53], [7.71, 11.41, 0.57], [13.54, 4.25, 4.41], [0.45, 13.32, 5.01], [0.66, 4.48, 7.5], [6.72, 0.83, 6.09], [5.01, 1.46, 9.37], [3.15, 7.24, 0.98], [10.06, 13.9, 0.42], [5.63, 2.7, 12.94], [12.38, 13.69, 2.17], [13.2, 10.72, 2.75], [2.41, 10.25, 3.29], [8.61, 7.72, 12.03], [2.33, 6.39, 8.07], [11.53, 10.59, 14.35], [5.47, 8.18, 9.66], [12.43, 6.71, 11.53], [6.22, 4.87, 1.85], [1.38, 1.84, 2.66], [1.09, 10.8, 13.53], [7.11, 4.66, 10.43], [0.11, 2.54, 12.92]], "Sb": [[8.74, 4.16, 1.48], [3.08, 11.64, 7.79], [12.96, 0.37, 11.99], [8.93, 14.19, 10.9], [1.17, 8.85, 10.14], [0.42, 0.16, 8.61], [7.85, 4.41, 5.68], [9.4, 1.09, 7.45], [9.82, 5.48, 3.77], [3.78, 10.17, 10.6], [2.44, 14.22, 6.54], [11.15, 3.03, 4.51], [8.97, 6.98, 8.28], [10.9, 10.33, 10.19], [5.38, 7.75, 3.86], [11.85, 11.33, 6.39]], "Se": [[4.67, 3.55, 10.91], [11.43, 5.33, 13.54], [3.25, 8.94, 12.98], [8.63, 8.47, 5.14], [5.51, 5.02, 4.13], [9.44, 11.92, 7.41], [2.54, 6.62, 10.47], [0.16, 6.69, 13.06], [1.29, 8.55, 7.58], [0.65, 9.58, 1.4], [0.76, 13.84, 2.67], [0.95, 2.64, 4.88], [12.25, 9.42, 12.27], [7.81, 1.75, 9.51], [2.88, 12.43, 14.15], [0.22, 10.93, 4.96], [4.22, 10.17, 5.89], [9.7, 11.92, 13.3], [7.61, 9.13, 9.01], [12.24, 8.64, 3.74], [5.72, 7.17, 1.24], [2.8, 4.98, 0.05], [9.6, 5.91, 10.6], [14.21, 5.15, 2.2], [13.84, 6.01, 5.95], [7.84, 2.21, 4.32], [6.42, 10.99, 12.86], [2.04, 1.3, 13.62], [7.81, 3.63, 12.62], [10.96, 14.34, 9.3], [9.52, 11.58, 3.62]], "Te": [[13.42, 4.65, 9.71], [11.47, 8.31, 8.28], [5.74, 12.63, 8.36], [2.57, 7.48, 3.81], [4.97, 6.53, 7.65], [9.24, 8.64, 0.9], [13.22, 11.41, 8.9], [2.05, 2.22, 9.71], [10.42, 1.39, 12.83], [11.92, 2.03, 1.73], [10.43, 3.79, 7.37], [5.74, 0.09, 12.81], [5.16, 10.5, 2.23], [13.35, 12.88, 14.06], [1.52, 12.91, 10.71], [6.05, 6.79, 11.87], [3.99, 1.78, 2.5], [5.07, 2.72, 7.0], [5.55, 13.62, 4.27], [12.41, 14.08, 5.7], [7.44, 14.34, 0.83]]}}, "density": {"method": "The volume that VASP's r²SCAN+rVV10 gave after the learned potential's quench.", "known_error": "It was about 4% under the measured density in 32 chalcogenide glasses and films.", "g_per_cm3": 5.25}, "thermal_conductivity": {"method": "Calculated by the harmonic theory of Allen and Feldman, in r²SCAN+rVV10 without spin, by our plane-wave PAW DFT code. That relaxed the cell's atoms again at its volume, to 0.003 eV/Å, and found its force constants by perturbation theory, at 300 eV and Γ. They were interpolated to 4×4×4 wavevectors, with the long-ranged forces of the Born charges. A mode's diffusivity sums its couplings to the others by the heat flux, and we gave that sum's delta function a Gaussian's standard deviation of 0.35 meV, which is four spacings of the lower half of the modes. The modes have Bose–Einstein statistics, and the structure is frozen at every temperature. Anharmonicity, the long free paths of sound waves, any electrons' heat and a film's interfaces are left out.", "known_error": "It usually reads low, and it failed its check on changes. For about 35 chalcogenide glasses and films at room temperature, it gave a median of about 0.75 of the measured value, and 0.6 to 1.15 for eight in ten. Most bulk selenides read about 0.7, as did Ge₂Sb₂Te₅, the best-measured film, while one laboratory's films and two Te-rich glasses mostly read high. It followed the changes among bulk Ge–Ga–Se glasses, but among like tellurides it did worse than assuming none. Other temperatures are unchecked, and many such glasses soften or crystallise below 600 K.", "at_300_k_w_per_m_k": 0.165, "along_x_y_and_z_at_300_k_w_per_m_k": [0.183, 0.149, 0.162], "by_temperature_w_per_m_k": {"100 K": 0.151, "150 K": 0.159, "200 K": 0.162, "250 K": 0.164, "300 K": 0.165, "400 K": 0.166, "500 K": 0.166, "600 K": 0.166}}, "dielectric_response": {"method": "Perturbation theory in r²SCAN+rVV10 by our DFT code, on one shifted k-point, with the ions' part from the harmonic modes at Γ. One soft mode can dominate that part in a cell.", "known_error": "These weren't checked against measurements, and defect levels in a quenched cell's gap can inflate them. In 99 chalcogenide cells the electronic constant was a median 6% above that of a method in VASP, and the static one 9%. In this cell, the program warned that the k-points may be too few for this response.", "electronic_dielectric_constant": 14.4, "static_dielectric_constant": 34.5, "mean_born_charges_e": {"Ge": 2.29, "Sb": 2.04, "Se": -2.22, "Te": -1.76}}, "run_times": ["r²SCAN+rVV10 relaxation, perturbation theory with a field and Allen–Feldman sums in our DFT code (100 atoms): 1,248 s on 16 vCPUs (AMD EPYC)."]}